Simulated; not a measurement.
{"material": "amorphous Si₀.₆Ti₀.₄O₂ on AlGaAs₂", "family": "amorphous insulators on silicon, germanium and other cubic channels", "design": {"channel": "AlGaAs2", "host": "Si", "guest": "Ti", "share": 0.4, "nitrogen": 0}, "what": "one cell of amorphous Si₀.₆Ti₀.₄O₂", "formula": "Ti15O74Si22", "method": "Quenched from the melt with the learned potential PET-MAD, which also gave the vibrations, and relaxed with its cell in r²SCAN (our DFT code). The gap with vibrations is from one snapshot, so its difference from the gap at rest is noisy. A gap is at Γ. It passes over one filled level for every 20 anions, and up to as many empty ones that are spread over fewer than ten atoms. The optical permittivity is from r²SCAN in VASP.", "check_against_measurements": {"summary": "This method failed its check, against internal photoemission from one group on 12 channels and photoemission from seven groups on silicon. Between channels, a change in the insulator's conduction edge over the channel's valence edge was 0.68 eV off (root mean square), where 0.5 was allowed and predicting no change gives 0.70. A change of insulator was 0.69 eV off for electrons, against 0.64, and 0.87 for holes, against 0.92. Without silica, both were about twice as far off as predicting no change. Against internal photoemission, the conduction edges of insulators other than silica lay 0.5 eV too low on silicon, on average, and 0.5 eV too high on germanium. Barriers for holes were 0.7 eV too high on average, and Al₂O₃'s and HfO₂'s on silicon 0.9 to 2.3 eV too high. Nine of the alloy channels weren't compared, SiGe among them. The channel's gap, which the barrier for electrons subtracts, is unchecked, as are the density, the permittivity and the bonds.", "properties": {}}, "caveats": ["By our own rule, a cell is partly crystallised if its cations' strongest Bragg peak is over half a perfect crystal's. Glassy ones have 0.15 to 0.4 of it, and some lie between.", "The hybrid's gaps of these glasses can miss those of real films by about 2 eV either way. Silica's is 9.9 eV against a measured 8.9 (Afanas'ev and Stesmans, 2000)."], "quench_ps": 13.8, "partly_crystallised": false, "density_g_cm3": 2.278, "optical_permittivity_zz": 2.547, "gap_ev": {"r2scan": 3.835, "hse06": 5.138, "dielectric_dependent_pbe0": 7.39, "dielectric_dependent_pbe0_with_vibrations": 7.196}, "cations": {"Si": {"anions_around": 4.0, "median_bond_angstrom": 1.624}, "Ti": {"anions_around": 4.333, "median_bond_angstrom": 1.827}}, "largest_force_left_ev_angstrom": 0.051, "structure_from_learned_potential": {"lattice_angstrom": [[12.174, 0.0, 0.0], [0.0, 12.174, 0.0], [0.0, 0.0, 12.174]], "sites_fractional": [["O", 0.6547, 0.6458, 0.7945], ["Si", 0.0215, 0.2191, 0.6884], ["O", 0.1104, 0.2805, 0.3915], ["O", 0.046, 0.6765, 0.448], ["Si", 0.8931, 0.4994, 0.0121], ["O", 0.8531, 0.5909, 0.5229], ["Si", 0.3241, 0.4946, 0.3912], ["O", 0.6449, 0.4457, 0.8579], ["O", 0.4595, 0.8589, 0.2887], ["Ti", 0.9133, 0.0363, 0.8646], ["O", 0.3253, 0.49, 0.5228], ["O", 0.4604, 0.4834, 0.9803], ["O", 0.7636, 0.0936, 0.412], ["Ti", 0.9223, 0.0642, 0.1313], ["O", 0.6417, 0.385, 0.0581], ["O", 0.5131, 0.0797, 0.8746], ["O", 0.9141, 0.1547, 0.9896], ["Ti", 0.7156, 0.4126, 0.1805], ["Si", 0.5508, 0.8934, 0.5977], ["O", 0.108, 0.2797, 0.7627], ["O", 0.1305, 0.3799, 0.1907], ["Si", 0.7293, 0.5456, 0.8348], ["Si", 0.5904, 0.1685, 0.9333], ["O", 0.0208, 0.5327, 0.0234], ["Ti", 0.8735, 0.8693, 0.6478], ["O", 0.5877, 0.6981, 0.3151], ["O", 0.3146, 0.9974, 0.1934], ["O", 0.1442, 0.0584, 0.0771], ["Si", 0.11, 0.985, 0.6157], ["Ti", 0.3645, 0.1004, 0.9096], ["O", 0.1474, 0.9838, 0.4881], ["O", 0.0055, 0.5783, 0.6434], ["O", 0.0597, 0.6989, 0.2139], ["O", 0.2746, 0.541, 0.0933], ["O", 0.8935, 0.2913, 0.3999], ["Ti", 0.7609, 0.8525, 0.0234], ["O", 0.6152, 0.9983, 0.5456], ["Ti", 0.8491, 0.2518, 0.8986], ["O", 0.3013, 0.783, 0.7641], ["Si", 0.8733, 0.6044, 0.6568], ["O", 0.0219, 0.4621, 0.4499], ["Si", 0.2483, 0.9092, 0.4435], ["Ti", 0.1521, 0.4603, 0.0657], ["O", 0.8069, 0.5752, 0.9403], ["O", 0.9918, 0.2939, 0.5841], ["O", 0.9589, 0.1615, 0.2307], ["O", 0.7828, 0.0696, 0.1934], ["Ti", 0.8286, 0.1902, 0.3139], ["Si", 0.527, 0.592, 0.2619], ["O", 0.4415, 0.5377, 0.346], ["O", 0.0536, 0.0999, 0.6432], ["O", 0.4987, 0.7826, 0.8422], ["O", 0.8509, 0.7292, 0.6965], ["Si", 0.4079, 0.982, 0.2865], ["O", 0.8878, 0.3842, 0.9415], ["O", 0.2089, 0.829, 0.3461], ["O", 0.208, 0.478, 0.7457], ["O", 0.8561, 0.9637, 0.9888], ["O", 0.7036, 0.8243, 0.8931], ["O", 0.5125, 0.0615, 0.262], ["O", 0.53, 0.81, 0.4944], ["O", 0.292, 0.1895, 0.8286], ["O", 0.4132, 0.6031, 0.7456], ["Si", 0.313, 0.8737, 0.6682], ["O", 0.8584, 0.7548, 0.0786], ["O", 0.9743, 0.9307, 0.177], ["Si", 0.7154, 0.9801, 0.4574], ["Ti", 0.9984, 0.7946, 0.12], ["Si", 0.5615, 0.4032, 0.9535], ["O", 0.3457, 0.9929, 0.4047], ["O", 0.7322, 0.2813, 0.249], ["O", 0.2195, 0.9667, 0.6906], ["O", 0.2951, 0.3766, 0.3343], ["O", 0.2011, 0.3756, 0.9585], ["O", 0.6635, 0.9055, 0.3555], ["Si", 0.256, 0.1053, 0.1397], ["Ti", 0.3349, 0.4907, 0.6769], ["Si", 0.3914, 0.5801, 0.0433], ["Ti", 0.2364, 0.3391, 0.8135], ["O", 0.2908, 0.9659, 0.9208], ["O", 0.1016, 0.8234, 0.0149], ["O", 0.6268, 0.5061, 0.2478], ["O", 0.2864, 0.829, 0.5447], ["O", 0.4373, 0.9236, 0.6597], ["O", 0.5185, 0.2814, 0.9251], ["O", 0.8093, 0.5158, 0.7323], ["O", 0.8423, 0.4766, 0.1328], ["O", 0.6088, 0.1284, 0.0598], ["O", 0.8425, 0.9673, 0.756], ["Si", 0.9881, 0.5748, 0.5086], ["Si", 0.1901, 0.3087, 0.2876], ["Si", 0.5608, 0.8166, 0.3641], ["Ti", 0.6334, 0.0382, 0.1718], ["O", 0.6351, 0.836, 0.685], ["O", 0.3404, 0.1527, 0.0491], ["O", 0.2344, 0.5834, 0.3454], ["O", 0.0194, 0.8884, 0.6339], ["O", 0.4687, 0.622, 0.1445], ["O", 0.9156, 0.1901, 0.7742], ["Si", 0.6229, 0.7732, 0.8019], ["Si", 0.0061, 0.3302, 0.4568], ["O", 0.0512, 0.9973, 0.8629], ["O", 0.7126, 0.1938, 0.8843], ["Si", 0.3915, 0.7051, 0.8261], ["O", 0.8097, 0.9088, 0.5197], ["Ti", 0.1538, 0.9537, 0.9663], ["Ti", 0.1423, 0.6959, 0.3368], ["O", 0.2289, 0.1927, 0.2346], ["O", 0.3592, 0.6705, 0.9508], ["O", 0.6504, 0.9043, 0.1112], ["O", 0.3729, 0.3645, 0.7379]]}, "structure_after_r2scan": {"lattice_angstrom": [[12.039, -0.082, -0.022], [-0.082, 12.618, 0.186], [-0.022, 0.186, 12.093]], "sites_fractional": [["O", 0.6619, 0.6483, 0.8077], ["Si", 0.025, 0.2136, 0.687], ["O", 0.1087, 0.2838, 0.3932], ["O", 0.0414, 0.6641, 0.4364], ["Si", 0.8979, 0.4875, 0.0151], ["O", 0.8472, 0.5905, 0.5207], ["Si", 0.3205, 0.4954, 0.3858], ["O", 0.6488, 0.4509, 0.8624], ["O", 0.4602, 0.859, 0.282], ["Ti", 0.9102, 0.0373, 0.8576], ["O", 0.3176, 0.4906, 0.5185], ["O", 0.458, 0.4842, 0.974], ["O", 0.7593, 0.0833, 0.4034], ["Ti", 0.9308, 0.0708, 0.1325], ["O", 0.6345, 0.3956, 0.0684], ["O", 0.5148, 0.0937, 0.879], ["O", 0.9207, 0.1553, 0.9866], ["Ti", 0.7153, 0.4107, 0.1895], ["Si", 0.5505, 0.8811, 0.5933], ["O", 0.1067, 0.2695, 0.7699], ["O", 0.1289, 0.3684, 0.1858], ["Si", 0.7353, 0.5479, 0.8407], ["Si", 0.5917, 0.1807, 0.9369], ["O", 0.0274, 0.5202, 0.0227], ["Ti", 0.8788, 0.8682, 0.6473], ["O", 0.5841, 0.6972, 0.3119], ["O", 0.3135, 0.0046, 0.1988], ["O", 0.1388, 0.0669, 0.0853], ["Si", 0.1156, 0.9903, 0.6141], ["Ti", 0.3642, 0.1079, 0.9127], ["O", 0.1492, 0.9826, 0.4847], ["O", 0.0063, 0.5743, 0.6354], ["O", 0.0573, 0.7085, 0.2082], ["O", 0.2794, 0.5297, 0.098], ["O", 0.8898, 0.2806, 0.403], ["Ti", 0.7553, 0.8652, 0.0222], ["O", 0.6172, 0.9833, 0.541], ["Ti", 0.858, 0.2508, 0.8953], ["O", 0.2954, 0.789, 0.7746], ["Si", 0.8756, 0.6073, 0.6533], ["O", 0.0066, 0.4563, 0.4454], ["Si", 0.2458, 0.9028, 0.4462], ["Ti", 0.1578, 0.4506, 0.0634], ["O", 0.8163, 0.5687, 0.9463], ["O", 0.9954, 0.2934, 0.586], ["O", 0.9618, 0.1637, 0.2334], ["O", 0.7867, 0.0749, 0.1873], ["Ti", 0.8267, 0.1857, 0.3117], ["Si", 0.5329, 0.5887, 0.2627], ["O", 0.4421, 0.5349, 0.3441], ["O", 0.0629, 0.1034, 0.6366], ["O", 0.4972, 0.7722, 0.8415], ["O", 0.8608, 0.7286, 0.6899], ["Si", 0.4103, 0.9782, 0.2884], ["O", 0.8883, 0.3787, 0.9433], ["O", 0.2057, 0.8249, 0.3504], ["O", 0.1964, 0.4663, 0.7361], ["O", 0.8551, 0.9711, 0.9865], ["O", 0.6998, 0.8305, 0.8916], ["O", 0.5168, 0.0566, 0.2682], ["O", 0.5252, 0.8036, 0.49], ["O", 0.2984, 0.195, 0.8242], ["O", 0.3933, 0.6093, 0.743], ["Si", 0.311, 0.8732, 0.6727], ["O", 0.8498, 0.7704, 0.0833], ["O", 0.9724, 0.9384, 0.1839], ["Si", 0.7178, 0.9701, 0.4522], ["Ti", 0.9916, 0.8099, 0.1242], ["Si", 0.5619, 0.4084, 0.9561], ["O", 0.3508, 0.9784, 0.409], ["O", 0.7286, 0.2765, 0.2487], ["O", 0.2268, 0.9714, 0.6892], ["O", 0.2923, 0.3806, 0.3323], ["O", 0.2084, 0.3724, 0.9553], ["O", 0.6678, 0.8943, 0.3535], ["Si", 0.2547, 0.1108, 0.1463], ["Ti", 0.3259, 0.4945, 0.6736], ["Si", 0.3939, 0.5739, 0.0432], ["Ti", 0.2372, 0.3375, 0.8109], ["O", 0.288, 0.9781, 0.9259], ["O", 0.0937, 0.8412, 0.0166], ["O", 0.6372, 0.5091, 0.259], ["O", 0.2766, 0.8261, 0.5531], ["O", 0.4395, 0.9129, 0.6583], ["O", 0.5223, 0.2902, 0.9267], ["O", 0.8117, 0.5239, 0.7349], ["O", 0.8473, 0.4633, 0.1374], ["O", 0.6066, 0.1429, 0.0657], ["O", 0.8431, 0.9618, 0.7534], ["Si", 0.981, 0.5667, 0.5015], ["Si", 0.1907, 0.3068, 0.2886], ["Si", 0.5599, 0.8118, 0.3592], ["Ti", 0.6347, 0.0456, 0.1712], ["O", 0.6354, 0.8223, 0.6806], ["O", 0.3365, 0.1584, 0.051], ["O", 0.2329, 0.5832, 0.3361], ["O", 0.0249, 0.896, 0.6389], ["O", 0.4784, 0.6127, 0.1401], ["O", 0.9142, 0.1825, 0.7678], ["Si", 0.6237, 0.7689, 0.8039], ["Si", 0.0015, 0.3278, 0.4563], ["O", 0.0518, 0.0084, 0.8609], ["O", 0.7166, 0.2017, 0.8875], ["Si", 0.3834, 0.704, 0.828], ["O", 0.8181, 0.9078, 0.5159], ["Ti", 0.1495, 0.9682, 0.9721], ["Ti", 0.1419, 0.6946, 0.331], ["O", 0.2332, 0.1943, 0.2424], ["O", 0.3551, 0.6648, 0.9539], ["O", 0.6446, 0.9205, 0.1059], ["O", 0.3739, 0.3764, 0.7396]]}, "run_times": ["r²SCAN and HSE06 on the channel's crystal in our DFT code (8 atoms): 41 s on 16 vCPUs (AMD EPYC).", "melt, quench and vibrations of the glass with PET-MAD, 6 runs (111 atoms): 844 to 1,694 s each on 4 vCPUs (AMD EPYC, Intel Xeon).", "r²SCAN relaxation of the glass in our DFT code, 6 runs (111 atoms): 128 to 650 s each on 16 vCPUs (AMD EPYC).", "levels of the glass in our DFT code, once with HSE06 and twice with dielectric-dependent PBE0, 6 runs (111 atoms): 292 to 588 s each on 16 vCPUs (AMD EPYC, Intel Xeon).", "melt and quench of the insulator on the channel with PET-MAD, 10 runs (241 atoms): 1,156 to 1,489 s each on 16 vCPUs (AMD EPYC).", "r²SCAN relaxation of the stack in our DFT code, 10 runs (241 atoms): 225 to 850 s each on 16 vCPUs (Intel Xeon)."]}